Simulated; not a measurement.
{"formula": "CaH2P2O7", "space_group": "C2/c", "property": "point defect", "of": {"defect": "F on O's site", "site": ["O", "8f", 0.0918, 0.24, 0.6049]}, "method": {"name": "DD-RSH-CAM supercell at one k-point, with the atoms held where r²SCAN left them after a search in PBEsol, and corrected for its size", "program": "VASP 6.6.1, with our DFT code for the band gap and the permittivities, and pydefect 0.10.1 for the correction", "known_error": "Seventeen donors' levels were 0.19 eV from measured ones on average, but the six deeper than 0.1 eV were 0.4 off and the worst 1.7."}, "notes": ["Only the nearest neighbours are listed, so longer bonds may be left out.", "In our tests on nine oxides of Zn, Cd or main-group metals, DD-RSH-CAM's gap was always wider than the measured one, by 0.7 eV on average. So this gap may be too wide, and levels may lie nearer one edge or both than is given.", "The remaining notes are on the crystal's structure and ground state.", "The gap in r²SCAN is typically 20 to 30% too narrow, by our tests."], "caution": "Some of these results are doubtful; see the notes after them.", "structure": {"cell": {"a": 7.355, "b": 8.094, "c": 9.81, "beta": 100.97}, "sites": [["Ca", "4a", 0, 0, 0], ["H", "8f", 0.2138, 0.293, 0.1509], ["P", "8f", 0.1643, 0.3849, 0.6907], ["O", "4e", 0, 0.5252, 0.25], ["O", "8f", 0.0918, 0.24, 0.6049], ["O", "8f", 0.1949, 0.1728, 0.174], ["O", "8f", 0.2433, 0.0206, 0.8755]], "relaxed_in": "r²SCAN", "starting_structure": "a calculated one from the Materials Project"}, "values": {"host_band_gap_eV": 10.69, "stable_charges": [1, -1], "transition_levels": [{"charges": "+1/-1", "above_valence_band_eV": 7.22, "below_conduction_band_eV": 3.46}]}, "ground_state": {"method": "r²SCAN", "program": "our DFT code", "energy_above_hull_meV_per_atom": 0, "magnetic_order": "none"}, "notes_on_the_results": {"notes": ["Charges from +1 to −1 were calculated, in a supercell of 96 atoms whose images lie 10.9 Å apart. There, at one mean-value k-point, away from Γ, VASP relaxed 13 defect structures with PBEsol, and then, with r²SCAN, the best at each charge that the defect held. A relaxation stops, often at its first step in the second functional, once it is predicted to gain under 4 meV more in the first or 8 meV in the second, and that gain is counted. One that runs out of steps may have up to 50 meV left. The size correction (after Kumagai and Oba) uses a static permittivity of 5.0 to 7.0 by axis. Of three sites it is on the one that is lowest at a charge of +1, by 0.18 and 1.23 eV in PBEsol. Its other charges were started only there, and on another site its levels may differ. Of the four sites that O has, only three were calculated.", "VASP then ran DD-RSH-CAM on three of the defect's structures and on the perfect cell, with the atoms held. Those are the states that were stable in r²SCAN or might become so, and the hybrid hasn't tested any other charge. The valence-band top is the perfect cell's highest level, moved by r²SCAN's step from its k-point to the true top, and the gap of 10.7 eV is DD-RSH-CAM's by our DFT code. DD-RSH-CAM's share of exact exchange falls from 100% at short range to 42% at long range, which is the inverse of the crystal's electronic permittivity, and is half way between at 0.3 Å.", "As the Fermi level rises through the gap, the defect's charge goes from +1 to −1. (+1/−1) lies 7.22 eV above the valence-band top and 3.46 eV below the conduction-band bottom. It takes more than one electron at once (negative U), and there the charge 0 lies 0.72 eV higher.", "Counting from the valence-band top, the study from r²SCAN's energies, in HSE06's gap of 7.7 eV, has (+1/−1) at 4.79 eV. That puts (+1/−1) 2.91 eV below HSE06's conduction-band bottom.", "At a charge of +1, it has 1 P at 1.59 Å, where O had 1 P at 1.48 Å and 1 Ca at 2.24 Å (of which 1 Ca is now 2.45 Å away). At a charge of −1, it has 1 P at 1.93 Å and 1 Ca at 2.38 Å, where O had 1 P at 1.48 Å and 1 Ca at 2.24 Å, and lies 1.3 Å off the site.", "At a charge of −1, DD-RSH-CAM leaves a force of 2.0 eV/Å, net of any in the perfect cell, on an atom, so that state might gain up to some tenths of an eV by relaxing."]}, "run_times": {"this_property": ["Our DFT code, r²SCAN DFPT permittivity and Born charges with their ground state (24 atoms, 30 k-points, further k-points of its own for the field's response): 14 s on 16 vCPUs (AMD EPYC).", "Our DFT code, RPA@r²SCAN dielectric matrix at one q-point with its ground state (24 atoms, 3 k-points, 1,196 empty bands, 150 eV screening cutoff): 40 s on 16 vCPUs (Intel Xeon).", "Our DFT code, DD-RSH-CAM single point (24 atoms, 18 k-points): 48 s on 16 vCPUs (Intel Xeon).", "Our DFT code, DD-RSH-CAM's screened stand-in single point with band energies (24 atoms, 18 k-points, bands at 1 k-point): 74 s on 16 vCPUs (Intel Xeon).", "Our DFT code, r²SCAN single point (24 atoms, 30 k-points): 14 s on 4 vCPUs (AMD EPYC).", "Our DFT code, HSE06 single point with band energies (24 atoms, 18 k-points, bands at 1 k-point): 42 s on 16 vCPUs (AMD EPYC).", "Our DFT code, r²SCAN single point with band energies (24 atoms, 75 k-points, bands at 4 k-points): 4 s on 16 vCPUs (AMD EPYC).", "Our DFT code, r²SCAN DFPT Γ-point phonons, permittivity and Born charges with their ground state (24 atoms, 30 k-points, further k-points of its own for the field's response): 35 s on 16 vCPUs (AMD EPYC).", "pydefect, finite-size charge corrections, 14 runs: 2 to 4 s each on 4 vCPUs, summing to 34 s.", "Its runs, timed or not, include those on the perfect crystal, and the semilocal search for the defect's structures."]}}